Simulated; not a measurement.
{"formula": "Cs2SnI6", "space_group": "Fm-3m", "property": "the optical frequencies, with the atoms that move in each", "method": {"name": "lattice dynamics at Γ, starting from the crystal as relaxed in BEEF-vdW", "program": "VASP 6.6.1", "run_in": "BEEF-vdW", "as_run": ["VASP calculated the vibrations at Γ from displacements in BEEF-vdW, for the relaxed crystal."], "in_general": "The harmonic frequencies at the zone centre of the primitive cell are calculated in the ground state's own method and magnetic order, for a metal or an insulator. They leave out the longitudinal shift, anharmonicity and the rest of the zone, so they can't show that a crystal is stable. Against 15 or more crystals' measurements, r²SCAN's and HSE06's highest frequency was typically 2 or 3% off, more if soft. Our DFT code gives the force constants, or VASP the forces on displaced atoms, from which our own scripts take them. The scripts impose the crystal's symmetry and the acoustic sum rule, and find the modes."}, "notes": ["VASP calculated the vibrations at Γ from displacements in BEEF-vdW, for the relaxed crystal."], "caution": "Some of these results are doubtful; see the notes after them.", "structure": {"cell": {"a": 12.196}, "sites": [["Cs", "8c", 0.25, 0.25, 0.25], ["Sn", "4a", 0, 0, 0], ["I", "24e", 0.2406, 0, 0]], "relaxed_in": "BEEF-vdW", "starting_structure": "a measured one from the Crystallography Open Database"}, "values": {"lowest_optical_vibration_at_Γ_in_cm⁻¹": 7, "highest_vibration_at_Γ_without_the_longitudinal_shift_in_cm⁻¹": 144}, "notes_on_the_results": {"notes": ["Optical vibrations at Γ in cm⁻¹, each with the element that has the largest share of its kinetic energy: 7 (×3, 100% I), 31 (×3, 97% Cs), 34 (×3, 76% Cs), 45 (×3, 100% I), 67 (×3, 97% I), 76 (×3, 87% I), 85 (×2, 100% I), 110 (100% I), 144 (×3, 72% Sn). In a polar crystal these are the transverse frequencies.", "The lowest frequency is too near zero to tell whether the crystal would distort, since for such a vibration a real one under 20 cm⁻¹ can't be told from an imaginary one.", "Each element's frequency in cm⁻¹, if one of its atoms moved in every primitive cell, all in step, with the other atoms held, as a root mean square over sites and directions: Cs 31, Sn 125 and I 66. The root mean square of all the frequencies at Γ, with the three acoustic ones as zero, is 70 cm⁻¹."], "on_the_method": {"caveats": ["The lowest frequency is too near zero to tell whether the crystal would distort, since for such a vibration a real one under 20 cm⁻¹ can't be told from an imaginary one."]}}, "run_times": {"this_calculation": ["VASP, BEEF-vdW forces in one displaced cell for Γ phonons, 10 runs (9 atoms): from 2.7 min (5×5×5 k-mesh) to 9.7 min (7×7×7 k-mesh) on 16 vCPUs, summing to 49 min."]}}